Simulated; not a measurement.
{"formula": "C28H36N2O4S2", "space_group": "P-1", "property": "spin–orbit splittings at the band edges", "method": {"name": "r²SCAN with spin–orbit coupling", "program": "dft", "known_error": "In our tests on 11 semiconductors with no atom heavier than tellurium, r²SCAN's split-off energies were typically 5% under the measured ones (in Carrier and Wei, arXiv:cond-mat/0403409), while its gaps are usually too narrow, and its spin splittings have had only one test against measurement (Sakano et al., arXiv:1205.3005)."}, "notes": ["The bands, and so the gap, were made self-consistent with spin–orbit coupling, with no atom moved.", "The crystal has an inversion, which with time reversal keeps every level twofold, so no band's spins are split.", "Coordinates of k are in the reciprocal axes of the conventional cell.", "The remaining notes are on the crystal's structure and ground state.", "In a crystal of molecules, the gap in r²SCAN+rVV10 was typically 35 to 45% narrower than by G₀W₀ in our tests."], "structure": {"cell": {"a": 4.827, "b": 8.577, "c": 16.007, "alpha": 73.79, "beta": 83.6, "gamma": 75.6}, "sites": [["C", "2i", 0.0122, 0.288, 0.1699], ["C", "2i", 0.0136, 0.8052, 0.8961], ["C", "2i", 0.1572, 0.7092, 0.5354], ["C", "2i", 0.2431, 0.1927, 0.2346], ["C", "2i", 0.2313, 0.7049, 0.9644], ["C", "2i", 0.2539, 0.7945, 0.0322], ["C", "2i", 0.313, 0.7188, 0.4585], ["C", "2i", 0.3539, 0.6367, 0.3874], ["C", "2i", 0.3566, 0.1712, 0.6444], ["C", "2i", 0.3502, 0.3407, 0.7509], ["C", "2i", 0.4604, 0.7721, 0.1752], ["C", "2i", 0.4443, 0.9303, 0.4995], ["C", "2i", 0.4643, 0.6903, 0.102], ["C", "2i", 0.4791, 0.8398, 0.4382], ["H", "2i", 0.0164, 0.6268, 0.5663], ["H", "2i", 0.0548, 0.4101, 0.1352], ["H", "2i", 0.0418, 0.8288, 0.0637], ["H", "2i", 0.0708, 0.9234, 0.8614], ["H", "2i", 0.1966, 0.1612, 0.0712], ["H", "2i", 0.1938, 0.0747, 0.2725], ["H", "2i", 0.1952, 0.6864, 0.7949], ["H", "2i", 0.1741, 0.5858, 0.9974], ["H", "2i", 0.1249, 0.3371, 0.7646], ["H", "2i", 0.2624, 0.264, 0.2799], ["H", "2i", 0.2409, 0.8018, 0.2022], ["H", "2i", 0.3154, 0.9128, 0.0001], ["H", "2i", 0.3192, 0.3363, 0.9279], ["H", "2i", 0.3683, 0.4695, 0.7392], ["H", "2i", 0.4528, 0.1638, 0.2016], ["H", "2i", 0.4104, 0.5687, 0.13], ["H", "2i", 0.4424, 0.6719, 0.9323], ["H", "2i", 0.4748, 0.1089, 0.8494], ["O", "2i", 0.181, 0.096, 0.6854], ["O", "2i", 0.24, 0.5335, 0.3755], ["N", "2i", 0.4403, 0.296, 0.6696], ["S", "2i", 0.2123, 0.8523, 0.584]], "relaxed_in": "r²SCAN+rVV10", "starting_structure": "a measured one from the Crystallography Open Database"}, "values": {"r²SCAN_gap_without_the_coupling_eV": 2.21, "r²SCAN_gap_with_the_coupling_eV": 2.21, "valence_top_at": "zone-boundary point k = (0.5, 0.5, 0)", "conduction_bottom_at": "zone-boundary point k = (0, 0.5, 0)", "valence_spin_splitting_meV": 0, "valence_spin_splitting_coefficient_α_eV_Å": 0, "conduction_spin_splitting_meV": 0, "conduction_spin_splitting_coefficient_α_eV_Å": 0}, "ground_state": {"method": "r²SCAN+rVV10", "program": "dft", "energy_above_hull_meV_per_atom": 130, "magnetic_order": "none"}, "notes_on_the_results": {"notes": ["Without the coupling, neither edge is a threefold level that lies clear of the other bands, so no split-off energy is given.", "The remaining notes are on the crystal's structure and ground state.", "Its volume ends 6% smaller than in the measured structure from which it began. The calculation leaves out thermal and zero-point expansion."]}, "run_times": {"this_property": ["r²SCAN single point, 2 runs (72 atoms): 23 s (24 k-points) and 29 s (80 k-points) on 16 vCPUs.", "r²SCAN single point with band energies, 3 runs (72 atoms, 24 k-points): from 15 s (bands at 51 k-points) to 51 s (bands at 78 k-points) on 16 vCPUs, summing to 1.7 min.", "r²SCAN+SOC single point with band energies (72 atoms, 24 k-points, with a search for the band edges over many further k-points): 77 s on 16 vCPUs (Intel Xeon).", "Together these used 61 vCPU-minutes."]}}